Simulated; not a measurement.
{"molecule": "SnMeI", "what": "The cross section and rate for the ionisation of iodo(methyl)tin by electrons, with its polarisability, in the gas", "formula": "CH3ISn", "ligands": {"Me": "methyl"}, "about": "Each species is calculated as one molecule in vacuum, in its lowest form found. Molecules are chosen to fill series, and some have never been made.", "series": ["The ions of MMeI, in the gas", "The ions of SnIX, in the gas", "The ions of SnMeX, in the gas", "The ions of SnMeₙI, in the gas", "The ions of SnMe₂₋ₙIₙ, in the gas", "The ions of SnMeIₙ, in the gas"], "method": {"structure": "The lowest form found of the neutral, a singlet, from starts that the learned potential OrbMol-v2 proposed. It was relaxed in ωB97X-D3(BJ), in PySCF.", "cross_section": "The binary-encounter-Bethe (BEB) model of Kim and Rudd (Phys. Rev. A 50, 3954), a formula with no fitted constant, on the binding and kinetic energies of Hartree–Fock orbitals from PySCF 2.15.1. Those are in def2-TZVP. The level with the largest share (93%) of the orbital that ωB97X-D3(BJ)'s ion lacks is moved to ωB97M-V's vertical ionisation energy, as is any that lies above that, and the others keep Hartree–Fock's energies, which are often too deep. The rates depend strongly on those levels, so they're rougher than the peak. It's the total over all the ions that a collision gives, but leaves out excitation followed by autoionisation. Orbitals of like energies are listed together. Atoms beyond Ne have that basis uncontracted, and SBKJC core potentials, after Huo and Kim (Chem. Phys. Lett. 319, 576). Ionisation from those cores is left out.", "on_G₀W₀'s_levels": "The same sum, on ωB97X-D3(BJ)'s orbitals in that basis, with their binding energies from PySCF's G₀W₀ (density-fitted, by analytic continuation), and with no level moved. Each estimates a band of the photoelectron spectrum, without spin–orbit coupling, though beyond about 20 eV a real band often breaks up into satellites. Levels that DFT puts deeper than 40 eV only keep DFT's energies, and are marked so. A level's make-up is Löwdin's, in the free atoms' orbitals.", "dipole_and_polarisability": "ωB97M-V without its VV10 term, in PySCF, with all electrons in x2c-TZVPPall and diffuse functions. The polarisability is the electronic part alone, from the dipole in small static fields."}, "checks_against_measurements": ["On 13 measured peak cross sections of main-group molecules (etchants, CO2 and halides of Si, Ga, Ge and Sn), BEB on Hartree–Fock's levels is off by a mean of 1.54 Å² (20.6%), and it misses the limits that were set beforehand (20% in values, 50% in their differences, and 85% of those with the right sign). Its mean signed error is -9.8%, and its largest is 3.71 Å². Its differences between related molecules are 38% off, and 10 of the 11 that are clearly not zero have the right sign. On those 13, BEB on G₀W₀'s levels is off by 22.7%, and misses the limits too. On 7 more (alcohols, oxides of nitrogen and C2H2), which are too few to judge, the two are off by 12.5% and 20.6%, or 16.1% and 19.5% with a rough value for SiMe4.", "The rates, and the cross sections away from the peak, aren't checked.", "On 240 measured photoelectron bands up to 20 eV, of 50 small closed-shell molecules with no metal (matched in order), G₀W₀ is off by a mean of 0.24 eV (1.6%) and at most 1.0 eV, which passes the limit of 3% that was set beforehand. On 58 measured first bands of closed shells, many with heavy atoms, G₀W₀ is off by a mean of 0.15 eV (1.3%) and at most 0.5 eV, which passes the limit of 3% that was set beforehand. Radicals' aren't checked.", "On 16 measured polarisabilities (of hydrides, halides, three metallocenes and OsO4), ωB97M-V is off by a mean of 0.31 Å³ (3.6%), which passes the limit of 6% that was set beforehand, as do its trends. It had no case like this one, so this counts as unchecked."], "vertical_ionisation_energy_eV": {"ωB97M-V": 8.48, "PBE0-D3(BJ)": 8.31, "r²SCAN-D4": 8.24, "B2GP-PLYP-D3(BJ)": 8.4, "CCSD(T)": 8.48}, "Hartree–Fock_orbitals_[binding_eV,kinetic_eV,electrons]": [[8.5, 15.1, 2, "moved to the ionisation energy"], [10.0, 12.5, 4], [11.0, 16.9, 2], [15.2, 24.8, 4], [15.7, 12.7, 2], [23.7, 11.0, 2], [25.5, 30.4, 2], [305.2, 435.9, 2]], "BEB_cross_section_Å²": {"10 eV": 0.457, "12 eV": 2.0, "15 eV": 4.21, "20 eV": 7.47, "30 eV": 11.0, "50 eV": 13.0, "70 eV": 12.7, "100 eV": 11.6, "200 eV": 8.41, "500 eV": 4.6, "1000 eV": 2.71}, "its_peak": {"eV": 54, "Å²": 13.0}, "BEB_rate_coefficient_for_Maxwellian_electrons_m³_per_s": {"kT = 2 eV": {"value": 9.1e-16, "with_the_methods'_highest_and_lowest_ionisation_energies": [9.1e-16, 9.9e-16]}, "kT = 3 eV": {"value": 5.8e-15, "with_the_methods'_highest_and_lowest_ionisation_energies": [5.8e-15, 6.1e-15]}, "kT = 5 eV": {"value": 2.9e-14, "with_the_methods'_highest_and_lowest_ionisation_energies": [2.9e-14, 3e-14]}, "kT = 10 eV": {"value": 1.2e-13, "with_the_methods'_highest_and_lowest_ionisation_energies": [1.2e-13, 1.2e-13]}}, "on_G₀W₀'s_levels": {"G₀W₀_levels_[binding_eV,kinetic_eV,electrons,make-up]": [[8.5, 16.6, 2, "30% I 5p, 27% Sn 5p"], [9.7, 12.7, 4, "87% I 5p"], [10.6, 17.2, 2, "49% I 5p, 28% C 2p"], [14.2, 25.2, 4, "58% C 2p, 36% H 1s"], [14.8, 12.2, 2, "53% Sn 5s, 22% C 2p"], [20.8, 16.6, 2, "67% I 5s"], [22.1, 25.5, 2, "38% C 2s, 28% H 1s"], [279.2, 435.5, 2, "99% C 1s", "DFT's"]], "BEB_cross_section_Å²": {"10 eV": 0.544, "12 eV": 2.21, "15 eV": 4.6, "20 eV": 8.1, "30 eV": 12.0, "50 eV": 13.9, "70 eV": 13.6, "100 eV": 12.4, "200 eV": 8.93, "500 eV": 4.88, "1000 eV": 2.87}, "its_peak": {"eV": 54, "Å²": 13.9}, "BEB_rate_coefficient_for_Maxwellian_electrons_m³_per_s": {"kT = 2 eV": 9.9e-16, "kT = 3 eV": 6.3e-15, "kT = 5 eV": 3.2e-14, "kT = 10 eV": 1.3e-13}, "agreement": "Its first level, at 8.54 eV, is within 1% of ωB97M-V's vertical ionisation energy without its spin–orbit shift. Its peak is 7% above that on Hartree–Fock's levels, and its rate at kT = 3 eV is 9% above theirs."}, "in_ωB97M-V": {"dipole_moment_D": 2.65, "mean_polarisability_Å³": 14.2}, "atoms_in_ωB97X-D3(BJ)_Å": "Sn 0.000 0.000 0.000; C -0.884 0.076 -1.978; H -1.949 -0.163 -1.907; H -0.420 -0.683 -2.612; H -0.764 1.058 -2.441; I -0.629 -2.581 0.391", "run_times": ["ωB97X-D3(BJ) relaxations of a neutral species, with its vibrations, and its single points in four functionals and with spin–orbit coupling, and its ions at that structure, its Hartree–Fock orbitals and its dipole in small fields, in PySCF (6 atoms): 421 s on 4 vCPUs (Intel Xeon).", "ωB97X-D3(BJ) single points of a neutral and its cation, with the neutral's Hartree–Fock orbitals and G0W0 levels, in PySCF (6 atoms): 27 s on 4 vCPUs (Intel Xeon)."]}